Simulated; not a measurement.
{"material": "amorphous Si₂₆Ge₂₄Te₂₆Se₂₄", "nominal_atomic_percent": {"Ge": 24.0, "Se": 24.0, "Si": 26.0, "Te": 26.0}, "how_its_cells_were_made": "A learned potential (a NEP) cooled 6 melts of about 100 atoms (starting temperature 1200 K) at 0.7 K/ps, under 0.3 GPa, and another, PET-MAD, annealed them. VASP, in r²SCAN+rVV10 without spin, then relaxed each glass's atoms and volume at 0 K. The melts were cooled under a load, which was chosen to bring six trial glasses near their measured densities. So fast a quench leaves more disorder than a real glass has, and the composition may really crystallise or unmix.", "cell": "Number 4 of 6. One cell's values scatter about the glass's.", "atoms_in_the_cell": {"Ge": 24, "Se": 24, "Si": 26, "Te": 26}, "structure": {"method": "A learned potential's quench, last relaxed in r²SCAN+rVV10 by our DFT code.", "cubic_cell_side_angstrom": 14.266, "positions_angstrom": {"Ge": [[1.67, 0.13, 7.91], [9.51, 10.83, 1.4], [2.43, 10.29, 0.74], [12.01, 1.79, 10.17], [0.02, 10.56, 6.22], [3.06, 5.58, 3.78], [6.59, 2.35, 7.16], [13.83, 10.15, 8.73], [6.61, 3.44, 4.91], [2.35, 13.52, 4.28], [11.87, 4.33, 0.07], [9.04, 6.82, 4.84], [2.89, 14.15, 0.81], [1.62, 1.09, 2.66], [11.22, 7.18, 1.96], [6.75, 8.1, 7.03], [4.04, 7.32, 2.3], [3.66, 9.39, 3.91], [6.5, 6.35, 2.22], [10.06, 3.69, 6.73], [5.28, 3.53, 8.88], [8.38, 0.18, 0.16], [0.75, 12.92, 6.03], [6.4, 9.04, 9.4]], "Se": [[11.27, 9.28, 0.79], [13.2, 7.51, 12.56], [8.87, 9.25, 6.13], [5.11, 12.48, 9.77], [1.48, 5.88, 9.66], [13.07, 3.35, 4.43], [6.62, 2.11, 11.9], [11.42, 6.99, 4.28], [6.99, 8.82, 13.15], [9.82, 0.38, 2.33], [5.45, 10.1, 5.67], [11.72, 11.42, 8.34], [13.35, 5.8, 1.59], [0.63, 4.45, 12.9], [12.25, 10.3, 4.87], [5.52, 12.33, 13.61], [12.85, 12.63, 1.61], [8.62, 12.32, 9.31], [9.82, 1.76, 13.13], [4.71, 5.68, 8.04], [11.33, 0.43, 6.25], [8.21, 12.59, 4.75], [4.49, 5.41, 11.89], [5.54, 0.54, 3.02]], "Si": [[11.92, 1.85, 13.98], [7.23, 11.07, 12.64], [9.89, 12.44, 3.2], [1.1, 7.27, 7.92], [6.21, 4.18, 10.97], [4.45, 1.35, 11.86], [0.39, 6.45, 13.99], [12.8, 5.24, 12.3], [7.54, 10.41, 4.66], [3.7, 6.4, 9.96], [12.12, 0.56, 1.72], [12.1, 12.27, 3.82], [2.96, 3.12, 3.43], [4.06, 8.72, 9.94], [7.69, 7.98, 11.1], [13.57, 1.33, 3.42], [2.32, 12.24, 11.61], [10.38, 11.08, 10.11], [9.14, 12.13, 13.62], [4.42, 13.25, 11.8], [4.3, 0.4, 5.01], [5.26, 2.8, 3.0], [12.22, 2.51, 6.43], [1.37, 9.14, 4.68], [6.92, 11.2, 10.3], [13.12, 13.94, 5.01]], "Te": [[11.81, 4.53, 10.18], [11.28, 12.05, 12.26], [3.08, 2.16, 13.77], [13.66, 1.27, 12.28], [2.79, 7.05, 0.01], [2.81, 9.18, 7.78], [3.72, 11.77, 2.69], [5.6, 5.93, 4.79], [1.06, 6.57, 5.33], [14.05, 2.32, 8.22], [8.86, 2.1, 8.4], [12.94, 7.59, 7.77], [6.23, 3.9, 1.03], [9.12, 3.57, 4.27], [3.18, 2.53, 5.89], [1.03, 12.41, 13.79], [3.21, 2.26, 9.86], [10.08, 8.56, 10.39], [0.58, 12.89, 9.9], [8.3, 5.51, 11.27], [2.72, 9.73, 11.82], [9.51, 6.12, 7.41], [5.77, 14.15, 6.94], [0.4, 9.37, 2.37], [7.4, 9.59, 2.3], [9.63, 5.43, 0.89]]}}, "density": {"method": "The volume that VASP's r²SCAN+rVV10 gave after the learned potential's quench.", "known_error": "It was about 4% under the measured density in 32 chalcogenide glasses and films.", "g_per_cm3": 4.4}, "thermal_conductivity": {"method": "Calculated by the harmonic theory of Allen and Feldman, in r²SCAN+rVV10 without spin, by our plane-wave PAW DFT code. That relaxed the cell's atoms again at its volume, to 0.003 eV/Å, and found its force constants by perturbation theory, at 300 eV and Γ. They were interpolated to 4×4×4 wavevectors, with the long-ranged forces of the Born charges. A mode's diffusivity sums its couplings to the others by the heat flux, and we gave that sum's delta function a Gaussian's standard deviation of 0.45 meV, which is four spacings of the lower half of the modes. The modes have Bose–Einstein statistics, and the structure is frozen at every temperature. Anharmonicity, the long free paths of sound waves, any electrons' heat and a film's interfaces are left out.", "known_error": "It usually reads low, and it failed its check on changes. For about 35 chalcogenide glasses and films at room temperature, it gave a median of about 0.75 of the measured value, and 0.6 to 1.15 for eight in ten. Most bulk selenides read about 0.7, as did Ge₂Sb₂Te₅, the best-measured film, while one laboratory's films and two Te-rich glasses mostly read high. It followed the changes among bulk Ge–Ga–Se glasses, but among like tellurides it did worse than assuming none. Other temperatures are unchecked, and many such glasses soften or crystallise below 600 K.", "at_300_k_w_per_m_k": 0.158, "along_x_y_and_z_at_300_k_w_per_m_k": [0.15, 0.167, 0.158], "by_temperature_w_per_m_k": {"100 K": 0.142, "150 K": 0.151, "200 K": 0.155, "250 K": 0.157, "300 K": 0.158, "400 K": 0.159, "500 K": 0.16, "600 K": 0.16}}, "dielectric_response": {"method": "Perturbation theory in r²SCAN+rVV10 by our DFT code, on one shifted k-point, with the ions' part from the harmonic modes at Γ. One soft mode can dominate that part in a cell.", "known_error": "These weren't checked against measurements, and defect levels in a quenched cell's gap can inflate them. In 99 chalcogenide cells the electronic constant was a median 6% above that of a method in VASP, and the static one 9%. In this cell, the program warned that the k-points may be too few for this response.", "electronic_dielectric_constant": 10.8, "static_dielectric_constant": 14.7, "mean_born_charges_e": {"Ge": 1.32, "Se": -1.62, "Si": 1.54, "Te": -1.27}}, "run_times": ["r²SCAN+rVV10 relaxation, perturbation theory with a field and Allen–Feldman sums in our DFT code (100 atoms): 791 s on 16 vCPUs (AMD EPYC)."]}